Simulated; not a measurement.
{"formula": "ScAlO3", "space_group": "Pnma", "property": "relaxed structure and ground state", "method": {"name": "SCAN", "program": "VASP 6.6.1", "in_general": "The crystal is relaxed with density functional theory in VASP, a plane-wave PAW code, using SCAN, a meta-GGA functional, with spin. DFT starts from a learned potential's guess (PET-MAD or PET-OMat) where that lies near the starting structure, and from the starting structure too where the guess goes far. A few collinear magnetic orders are tried wherever a moment survives, and the relaxation keeps the starting symmetry unless such an order lowers it. All this is at 0 K, for perfectly ordered crystals, without zero-point energy, spin–orbit coupling, a Hubbard U or long-range dispersion forces. VASP gives the energies, forces and stresses, and our own optimiser moves the atoms and the cell, with the stress corrected for the finite cutoff."}, "structure": {"cell": {"a": 5.215, "b": 7.191, "c": 4.919}, "sites": [["Sc", "4c", 0.0696, 0.25, 0.4787], ["Al", "4a", 0, 0, 0], ["O", "4c", 0.4551, 0.25, 0.6202], ["O", "8d", 0.1944, 0.5611, 0.6907]], "relaxed_in": "SCAN", "starting_structure": "a measured one from the Crystallography Open Database", "before_relaxation": {"space_group": "Pnma", "cell": {"a": 5.231, "b": 7.2, "c": 4.936}, "sites": [["Sc", "4c", 0.0701, 0.25, 0.4794], ["Al", "4a", 0, 0, 0], ["O", "4c", 0.455, 0.25, 0.6201], ["O", "8d", 0.1941, 0.5611, 0.6909]]}}, "values": {"volume_Å3_per_atom": 9.22, "density_g_per_cm3": 4.32, "formation_energy_eV_per_atom": -3.622, "band_gap_eV": 5.19, "least_direct_gap_eV": 5.39, "magnetic_order": "none"}, "measured": ["Measured at 293 K: a = 5.231 Å, b = 7.200 Å and c = 4.936 Å (Yamanaka et al., Journal of Mineralogical and Petrological Sciences 95, 182, 2000; COD 1544886). The relaxed volume is 0.8% smaller. In the measured cell, the relaxed fractional coordinates put every atom within 0.01 Å of its measured place."], "notes_on_the_results": {"notes": ["Relaxed ScAlO₃: space group Pnma, 20 atoms in the primitive cell, 9.22 Å³ per atom, 4.32 g/cm³", "Neighbours: Sc has 8 O at 2.06 to 2.55 Å [1 more O at 3.01 Å]. Al has 6 O (2 at 1.88, 2 at 1.90 and 2 at 1.91 Å) [AlO₆ octahedron]. O1 has 2 Al at 1.91 Å and 2 Sc at 2.06 and 2.13 Å. O2 has 2 Al at 1.88 and 1.90 Å (143° apart) and 3 Sc (1 at 2.11, 1 at 2.32 and 1 at 2.55 Å). The shortest Sc–Al distance is 2.88 Å, Sc–Sc 3.44 Å and Al–Al 3.58 Å.", "Formation energy: −3.622 eV per atom, from hcp Sc (space group P6_3/mmc, ferromagnetic in SCAN, unlike the real metal), fcc Al (space group Fm-3m) and O₂ molecules.", "Magnetism: no moments survive from a start with parallel spins.", "Band gap (SCAN): 5.19 eV, indirect, from Γ to a point near k = (0, 0, 0.43). The least direct gap is 5.39 eV, at Γ. Here k is in the reciprocal axes of the conventional cell."]}, "run_times": {"this_calculation": ["VASP, SCAN single point, 2 runs (20 atoms): 3.6 min (24 k-points, spin-polarised, light settings) and 5.0 min (120 k-points) on 4 vCPUs (Intel Xeon).", "The learned potential PET-OMat, finite-difference Hessian to precondition DFT's relaxation (20 atoms): 12 s on 4 vCPUs (Intel Xeon).", "VASP, SCAN relaxation (20 atoms, 24 k-points, 3 steps): 5.8 min on 4 vCPUs (Intel Xeon).", "VASP, SCAN single point with band energies (20 atoms, 72 k-points, bands at 121 k-points): 5.8 min on 16 vCPUs (Intel Xeon).", "Together these used 2.5 vCPU-hours."]}}